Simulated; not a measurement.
{"formula": "TiV3Ru4", "space_group": "Pmmm", "property": "magnetic ordering temperature, exchange couplings and magnons", "method": {"name": "r²SCAN linear response, with a classical Monte Carlo", "program": "The DFT code and UppASD 6.0.2"}, "notes": ["The spins are turned slightly, with all the electrons free to relax, and the energy is mapped on E = −Σ J e·e over pairs of unit vectors, so a positive J favours parallel spins.", "The Curie–Weiss temperature is much rougher than an ordering temperature, and can have the wrong sign where couplings compete.", "A coupling's neighbours are the number of such pairs that an atom of its first site has, on average.", "An element's sites are numbered as they come in the structure.", "The remaining notes are on the crystal's structure and ground state.", "r²SCAN can give a metal moments that are too large, or that the real one lacks, and can choose the wrong order."], "caution": "Some of these results are doubtful; see the notes after them.", "values": {"curie_temperature_K": 320, "mean_field_temperature_K": 378, "curie_weiss_temperature_K": 375, "model_keeps_the_order": true, "magnon_bandwidth_meV": 537, "spin_wave_stiffness_meV_Å2": 1330, "exchange_stiffness_pJ_per_m": 11, "mean_spins_with_what_they_induce_μB": {"V1": 0.8, "V2": 0.74}, "chief_couplings": [{"pair": "V1–V2", "distance_Å": 2.98, "neighbours": 4, "J_meV": 16.1}, {"pair": "V1–V2", "distance_Å": 4.24, "neighbours": 8, "J_meV": -3.0}, {"pair": "V1–V1", "distance_Å": 3.01, "neighbours": 2, "J_meV": 10.1}, {"pair": "V1–V1", "distance_Å": 4.26, "neighbours": 2, "J_meV": -4.7}, {"pair": "V2–V2", "distance_Å": 3.01, "neighbours": 2, "J_meV": 15.4}, {"pair": "V2–V2", "distance_Å": 4.19, "neighbours": 1, "J_meV": -2.4}, {"pair": "V2–V2", "distance_Å": 5.22, "neighbours": 4, "J_meV": 3.9}, {"pair": "V2–V2", "distance_Å": 5.28, "neighbours": 2, "J_meV": 5.0}]}, "structure": {"cell": {"a": 3.014, "b": 4.256, "c": 8.526}, "sites": [["Ti", "1a", 0, 0, 0], ["V", "1c", 0, 0, 0.5], ["V", "2r", 0, 0.5, 0.2546], ["Ru", "1f", 0.5, 0.5, 0], ["Ru", "1h", 0.5, 0.5, 0.5], ["Ru", "2s", 0.5, 0, 0.2516]], "relaxed_in": "r²SCAN", "starting_structure": "a calculated one from the Alexandria database"}, "ground_state": {"method": "r²SCAN", "program": "dft", "energy_above_hull_meV_per_atom": 26, "magnetic_order": "ferromagnetic"}, "notes_on_the_results": {"notes": ["In this calculation it is a metal. The moments on Ru1 (0.11 μB) and Ru2 (0.11 μB) count as induced, and not as spins. Induced moments are by Hirshfeld's partitioning.", "All of one atom's couplings add up to: V1 +90.6, V2 +101 meV. The model fades them out between 12 and 24 Å, and each sum is of the faded ones, though the chief couplings are given whole. Couplings that aren't listed change these sums markedly.", "In the model this order is stable against every small turn, so no spiral, canting or other order lies lower.", "Moments this small change their size as they turn, which the model leaves out, so the temperatures may be wrong by a factor of two or more. Couplings that oppose this order cancel 34% of those that favour it. The Monte Carlo's figure is sensitive to errors in that share.", "The magnons are from linear spin-wave theory without anisotropy. Their stiffness is the geometric mean of three principal values that run from 1200 to 1500 meV Å². The higher magnons would be broadened by the electrons' spin flips. The model holds these small moments at a fixed size, so its magnons may be far off.", "The response is on a k-mesh of 768 points, with a smearing of 0.1 eV.", "A metal's distant couplings converge slowly. In our test on 142 metals of up to 16 atoms, by the force theorem, a k-mesh 1.5 times as fine, with the couplings faded out by 36 Å, changed the mean-field temperature by a median 1%. It changed those stiffnesses and magnon speeds that we would give as values by a median 3%, and one in ten by over 14%, and it reversed the order's stability against small turns in 9 of the metals."]}, "run_times": {"this_property": ["r²SCAN single point (8 atoms, 140 k-points, spin-polarised, light settings): 10 s on 4 vCPUs (AMD EPYC).", "r²SCAN single point with exchange couplings (8 atoms, 768 k-points, spin-polarised): 7.7 min on 8 vCPUs (Intel Xeon).", "UppASD, classical Heisenberg Monte Carlo temperature scan with the model's ground state and spin waves (3 spins and 2,360 couplings per cell, supercells of some thousands of spins): 6.6 min on 4 vCPUs (AMD EPYC).", "Together these used 89 vCPU-minutes."]}}